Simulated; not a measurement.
{"material": "amorphous SiO₂/largely crystalline HfO₂ with an oxide layer of 50% La and 50% Pm", "family": "dipole layers between amorphous silica and largely crystalline hafnia", "design": {"dopant": "La", "codopant": "Pm", "share": 50}, "added_cations_1e14_per_cm2": {"La": 3.63, "Pm": 3.63}, "method": "Learned potentials made this structure. NEP89 quenched the two films, and PET-MAD relaxed them, and then, with every mass set to 25 u, melted the middle of the stack at 5000 K, held it at 3200 K for 4.5 ps, cooled it to 1400 K in 9 ps and then to 100 K, and relaxed it. r²SCAN in our DFT code at 500 eV (PAW, Γ point, dipole correction) then relaxed it for up to 12 steps, towards 0.12 eV/Å. Atoms tagged 0 stayed where the potentials put them, and those tagged 2 moved as one body. The undoped stacks' and crystalline oxides' values were calculated beforehand in our DFT code, with the same PAW files. A threshold shift is the vacuum step of a blank, which is the same stack with a layer of HfO₂, less this stack's. The learned potential is poor for open 4f shells, so it melted La in place of Pm, and only the DFT relaxation tells the two apart. There Pm is trivalent, with its 4f electrons held in the core, so their levels are left out of the gap.", "check_against_measurements": "This method missed its check: for six elements, differences between mean shifts were 0.32 V off, where 0.25 was allowed and predicting no change gives 0.44. That supports a large change's direction, and not its size. The other quantities are unchecked. No measured shift was compared for Pm.", "limits": "There is no silicon channel, gate metal or fixed charge, and the layer was put at the interface by hand. The potentials have no explicit long-range electrostatics. PET-MAD's energies favour large dipoles more than r²SCAN's do, so it probably exaggerates differences between layers. The slab's free faces can set its gap. The melt's height is fixed by an assumed volume for each oxide, which the added thickness mostly repeats.", "note": "This is one small glass. Its step scatters from glass to glass by 0.6 to 1.2 V, depending on the layer, so only the mean of many is a prediction. A state's shares are as our DFT code divides it among the atoms, and another division would give other shares.", "caution": "Some of these results are doubtful; see the notes after them.", "zero_of_the_shifts": "The blank only adds HfO₂ to HfO₂, which should shift nothing, yet its vacuum step lies 0.26 ± 0.05 V from that of the stack with no layer, for an unknown cause. So the zero of these shifts is unsure by about that much, and those from the blank were mostly more negative than the measured ones.", "threshold_shift_of_all_cells_V": {"mean": -0.675, "standard_error": 0.064, "cells": 128, "mean_from_the_stack_with_no_layer": -0.411}, "r2SCAN": {"vacuum_step_hafnia_less_silica_eV": -0.673, "slab_gap_eV": 3.93, "highest_filled_state_shares": {"Si": 0.01, "O": 0.95, "Hf": 0.03, "La": 0.01, "Pm": 0.01}, "lowest_empty_state_shares": {"Si": 0.01, "O": 0.41, "Hf": 0.33, "La": 0.21, "Pm": 0.03}, "threshold_shift_V": -0.855, "largest_force_left_eV_per_angstrom": 0.083, "dopants": {"La": {"effective_coordination_number": 5.3, "oxygen_bond_angstrom": 2.449, "share_of_its_oxygens_on_Si": 0.32, "share_of_its_oxygens_on_Hf": 0.68}, "Pm": {"effective_coordination_number": 5.52, "oxygen_bond_angstrom": 2.399, "share_of_its_oxygens_on_Si": 0.57, "share_of_its_oxygens_on_Hf": 0.52}}, "Si_O_Si_bridges": 40, "oxygens_on_one_Si": 16, "O_O_bonds": 0}, "structure_from_the_learned_potentials": {"cell_angstrom": [10.5, 10.5, 30.0], "elements": "Si O O O O O O O O O Si O Si O O Si Si Si O O O O Si O O O O O Si O O Si O O O Si Si O O O O O O O O Si O Si O O Si Si Si O Si Si Si Si O O Si O O Si O O O Si O O Si O O O Hf Hf Hf O O Hf Hf O O O O Hf O O O Hf O O Hf O O O Hf O O Hf Hf Hf O Hf O O O O Hf O Hf O O O Hf Hf O O O O Hf O Hf O Hf O O O O Hf O O O O O O O Hf O O O O Hf Hf O O La O O O Pm O La Pm O Pm Pm O O O O La La O", "tags": "10111111100010110000100100100100111111000100100010111111100011001100011121121111111122221112121212122121122122222111212221212212122211211121122211111111111111111111", "positions_angstrom": [[9.202, 2.972, 13.756], [1.604, 3.578, 8.885], [9.143, 1.498, 9.886], [2.634, 3.878, 11.157], [1.478, 4.761, 15.829], [7.871, 9.76, 10.209], [7.126, 0.074, 12.711], [0.558, 2.596, 11.098], [5.217, 9.947, 10.97], [5.848, 6.997, 9.248], [1.526, 3.075, 7.352], [8.261, 9.441, 5.621], [9.826, 1.587, 11.346], [1.726, 1.472, 7.287], [10.084, 4.296, 13.709], [10.098, 6.748, 10.616], [8.939, 3.014, 6.267], [4.393, 4.19, 7.294], [9.164, 0.213, 7.744], [5.529, 4.785, 6.236], [3.923, 1.642, 10.197], [5.599, 0.946, 6.45], [9.341, 0.075, 6.126], [9.998, 7.178, 12.158], [7.541, 5.536, 7.805], [2.897, 3.779, 6.689], [0.796, 0.29, 16.245], [0.413, 10.182, 5.865], [8.28, 0.438, 9.065], [4.181, 3.938, 18.11], [4.138, 5.215, 8.527], [7.196, 8.347, 6.253], [0.36, 5.267, 10.543], [6.832, 8.126, 12.029], [2.694, 9.739, 10.385], [4.583, 5.22, 12.41], [1.978, 8.584, 9.38], [3.436, 5.353, 13.534], [1.435, 9.415, 8.105], [3.192, 10.084, 6.216], [8.231, 4.339, 5.564], [10.402, 0.207, 11.968], [5.116, 2.912, 7.99], [6.744, 0.899, 8.779], [8.642, 6.753, 9.828], [7.1, 5.345, 6.246], [7.702, 2.66, 7.291], [7.386, 6.855, 8.749], [4.194, 6.103, 11.075], [7.171, 6.848, 5.566], [1.198, 3.883, 10.402], [4.34, 6.46, 9.516], [3.689, 2.676, 11.48], [4.934, 3.63, 11.992], [4.117, 0.042, 9.958], [6.442, 7.282, 13.415], [6.754, 9.667, 11.444], [1.708, 10.411, 6.848], [7.702, 8.119, 7.783], [9.097, 1.572, 5.475], [9.865, 0.891, 15.811], [2.847, 7.455, 15.792], [4.488, 10.1, 8.445], [6.295, 1.896, 7.588], [0.691, 7.818, 9.963], [0.806, 8.784, 14.319], [5.653, 8.899, 6.271], [4.717, 10.113, 6.836], [10.487, 3.394, 6.778], [3.379, 1.674, 12.688], [0.411, 5.372, 16.921], [3.195, 7.547, 9.104], [4.717, 5.997, 24.524], [3.097, 9.734, 17.116], [7.416, 0.521, 17.199], [6.156, 9.5, 22.998], [2.039, 7.796, 20.184], [7.784, 7.382, 14.335], [3.879, 2.027, 19.791], [10.358, 0.637, 20.096], [5.25, 7.868, 19.553], [1.15, 8.175, 18.465], [7.451, 8.033, 18.798], [6.154, 0.686, 18.829], [2.276, 5.999, 24.473], [0.906, 2.499, 22.992], [9.968, 9.499, 24.524], [5.041, 0.75, 22.706], [1.492, 0.747, 18.889], [7.446, 0.47, 20.408], [8.953, 5.784, 20.38], [10.29, 7.749, 22.71], [8.199, 7.609, 20.57], [5.042, 7.748, 22.711], [1.139, 9.649, 20.912], [10.292, 4.25, 22.708], [4.484, 8.829, 15.922], [2.276, 2.499, 24.466], [9.018, 1.924, 16.753], [8.822, 4.247, 24.101], [6.159, 2.499, 23.003], [7.753, 3.717, 16.535], [9.968, 5.998, 24.524], [8.172, 3.962, 20.501], [6.325, 6.515, 20.718], [5.042, 4.248, 22.71], [2.317, 0.746, 22.511], [4.011, 2.78, 15.449], [0.907, 6.0, 22.998], [2.276, 9.502, 24.471], [3.569, 4.246, 24.099], [7.527, 2.501, 24.48], [7.57, 4.244, 22.517], [3.686, 9.253, 20.101], [5.565, 2.712, 18.858], [1.403, 8.628, 16.549], [7.569, 0.754, 22.517], [1.159, 2.186, 20.9], [7.568, 7.748, 22.516], [4.717, 9.498, 24.522], [3.57, 0.747, 24.096], [0.13, 6.916, 16.311], [6.156, 5.997, 23.0], [6.441, 2.556, 20.803], [3.571, 7.747, 24.1], [7.526, 9.502, 24.471], [6.31, 9.349, 20.876], [2.319, 4.25, 22.512], [3.697, 10.386, 14.653], [8.821, 7.748, 24.1], [9.97, 2.497, 24.521], [10.29, 0.748, 22.706], [8.822, 10.117, 15.754], [5.22, 7.866, 14.278], [4.717, 2.496, 24.525], [9.001, 9.598, 20.831], [6.52, 5.23, 16.236], [2.785, 0.554, 20.451], [7.527, 6.0, 24.473], [10.09, 1.678, 14.403], [9.027, 2.163, 20.541], [2.319, 7.748, 22.516], [0.906, 9.499, 22.996], [8.822, 0.748, 24.101], [1.187, 6.137, 20.916], [8.796, 2.383, 12.299], [2.116, 10.228, 13.018], [7.8, 3.071, 14.591], [6.023, 5.779, 12.943], [1.022, 4.986, 18.341], [9.142, 9.126, 13.384], [6.338, 2.24, 16.879], [4.018, 5.099, 16.041], [5.409, 1.5, 14.242], [8.741, 0.325, 18.753], [7.76, 7.09, 16.713], [1.045, 6.037, 13.904], [9.315, 4.914, 16.835], [5.262, 7.711, 17.482], [3.639, 6.647, 19.708], [6.097, 10.117, 16.005], [2.751, 1.458, 16.868], [2.415, 4.354, 19.994], [7.312, 3.87, 18.695]]}, "structure_after_r2SCAN": {"cell_angstrom": [10.5, 10.5, 30.0], "elements": "Si O O O O O O O O O Si O Si O O Si Si Si O O O O Si O O O O O Si O O Si O O O Si Si O O O O O O O O Si O Si O O Si Si Si O Si Si Si Si O O Si O O Si O O O Si O O Si O O O Hf Hf Hf O O Hf Hf O O O O Hf O O O Hf O O Hf O O O Hf O O Hf Hf Hf O Hf O O O O Hf O Hf O O O Hf Hf O O O O Hf O Hf O Hf O O O O Hf O O O O O O O Hf O O O O Hf Hf O O La O O O Pm O La Pm O Pm Pm O O O O La La O", "tags": "10111111100010110000100100100100111111000100100010111111100011001100011121121111111122221112121212122121122122222111212221212212122211211121122211111111111111111111", "positions_angstrom": [[9.286, 3.25, 13.594], [1.604, 3.578, 8.885], [9.129, 1.539, 9.847], [2.655, 3.863, 11.148], [1.503, 4.833, 15.623], [7.904, 9.764, 10.183], [7.135, 0.14, 12.652], [0.647, 2.493, 11.084], [5.237, 9.955, 10.927], [5.848, 6.997, 9.248], [1.526, 3.075, 7.352], [8.261, 9.441, 5.621], [9.781, 1.645, 11.313], [1.726, 1.472, 7.287], [10.099, 4.602, 13.54], [10.116, 6.715, 10.599], [8.939, 3.014, 6.267], [4.393, 4.19, 7.294], [9.164, 0.213, 7.744], [5.529, 4.785, 6.236], [3.945, 1.663, 10.124], [5.599, 0.946, 6.45], [9.341, 0.075, 6.126], [10.027, 7.19, 12.126], [7.541, 5.536, 7.805], [2.897, 3.779, 6.689], [0.943, 0.412, 15.841], [0.413, 10.182, 5.865], [8.28, 0.438, 9.065], [4.182, 3.741, 17.928], [4.138, 5.215, 8.527], [7.196, 8.347, 6.253], [0.348, 5.216, 10.541], [6.932, 8.176, 11.963], [2.679, 9.76, 10.38], [4.602, 5.277, 12.332], [1.987, 8.593, 9.381], [3.457, 5.396, 13.458], [1.435, 9.415, 8.105], [3.192, 10.084, 6.216], [8.231, 4.339, 5.564], [10.217, 0.246, 12.0], [5.116, 2.912, 7.99], [6.744, 0.899, 8.779], [8.659, 6.737, 9.809], [7.1, 5.345, 6.246], [7.702, 2.66, 7.291], [7.386, 6.855, 8.749], [4.144, 6.176, 11.038], [7.171, 6.848, 5.566], [1.214, 3.848, 10.413], [4.329, 6.491, 9.478], [3.786, 2.715, 11.397], [5.001, 3.726, 11.844], [4.103, 0.047, 9.955], [6.406, 7.366, 13.317], [6.768, 9.716, 11.398], [1.708, 10.411, 6.848], [7.702, 8.119, 7.783], [9.097, 1.572, 5.475], [9.985, 1.063, 15.521], [2.84, 7.469, 15.599], [4.488, 10.1, 8.445], [6.295, 1.896, 7.588], [0.722, 7.765, 9.933], [0.816, 8.755, 14.156], [5.653, 8.899, 6.271], [4.717, 10.113, 6.836], [10.487, 3.394, 6.778], [3.594, 1.688, 12.61], [0.436, 5.38, 16.73], [3.212, 7.584, 9.037], [4.811, 5.848, 24.298], [3.145, 9.687, 16.973], [7.549, 0.484, 16.928], [6.249, 9.351, 22.771], [2.14, 7.645, 19.964], [7.688, 7.503, 14.318], [3.982, 1.826, 19.582], [10.437, 0.483, 19.84], [5.327, 7.726, 19.318], [1.217, 8.093, 18.279], [7.53, 7.854, 18.564], [6.285, 0.59, 18.577], [2.369, 5.85, 24.246], [0.999, 2.35, 22.766], [10.061, 9.35, 24.297], [5.135, 0.601, 22.48], [1.552, 0.614, 18.645], [7.536, 0.315, 20.167], [9.034, 5.637, 20.181], [10.384, 7.6, 22.483], [8.272, 7.459, 20.341], [5.136, 7.599, 22.484], [1.226, 9.503, 20.686], [10.385, 4.101, 22.482], [4.537, 8.827, 15.764], [2.369, 2.35, 24.239], [9.138, 1.961, 16.588], [8.915, 4.098, 23.875], [6.252, 2.35, 22.776], [7.781, 3.707, 16.396], [10.061, 5.849, 24.297], [8.259, 3.818, 20.298], [6.401, 6.374, 20.499], [5.135, 4.099, 22.483], [2.41, 0.598, 22.284], [4.093, 2.823, 15.28], [1.0, 5.851, 22.771], [2.369, 9.354, 24.244], [3.663, 4.098, 23.872], [7.62, 2.353, 24.253], [7.663, 4.095, 22.29], [3.778, 9.093, 19.896], [5.646, 2.575, 18.669], [1.454, 8.649, 16.391], [7.662, 0.605, 22.291], [1.252, 2.031, 20.67], [7.662, 7.6, 22.29], [4.81, 9.349, 24.295], [3.663, 0.598, 23.869], [0.112, 6.939, 16.156], [6.249, 5.849, 22.773], [6.526, 2.414, 20.593], [3.664, 7.598, 23.873], [7.62, 9.353, 24.244], [6.407, 9.199, 20.635], [2.413, 4.101, 22.285], [3.734, 10.507, 14.634], [8.914, 7.599, 23.874], [10.063, 2.348, 24.295], [10.384, 0.599, 22.479], [8.947, 10.3, 15.35], [5.106, 7.998, 13.991], [4.81, 2.347, 24.298], [9.08, 9.447, 20.574], [6.55, 5.215, 16.136], [2.852, 0.39, 20.228], [7.62, 5.851, 24.246], [10.283, 2.01, 14.226], [9.106, 2.015, 20.283], [2.412, 7.599, 22.289], [1.0, 9.35, 22.77], [8.915, 0.599, 23.874], [1.283, 5.996, 20.698], [8.831, 2.62, 12.165], [1.904, 10.654, 13.212], [7.902, 3.205, 14.453], [6.042, 5.845, 12.866], [1.062, 4.922, 18.126], [9.13, 9.048, 13.244], [6.414, 2.167, 16.647], [4.04, 5.078, 15.927], [5.455, 1.421, 14.137], [8.843, 0.169, 18.475], [7.89, 6.947, 16.534], [1.175, 6.242, 13.834], [9.33, 4.933, 16.689], [5.309, 7.659, 17.247], [3.719, 6.499, 19.432], [6.189, 10.076, 15.789], [2.921, 1.488, 16.73], [2.446, 4.186, 19.771], [7.352, 3.77, 18.523]]}, "notes_on_the_results": {"known_limit": "Where our DFT code holds a lanthanide's 4f shell in the core, it uses pslibrary's PAW files with an added f projector. That projector was set by agreement with VASP, so a repeat in VASP isn't wholly independent. "}, "run_times": ["melt and quench of 2 cells with the learned potential PET-MAD, 64 runs (164 atoms): 2,078 to 4,706 s each on 4 vCPUs (AMD EPYC, Intel Xeon).", "r²SCAN relaxation in our DFT code, 128 runs (164 atoms): 149 to 1,070 s each on 16 vCPUs (AMD EPYC, Intel Xeon).", "HSE06 single point in our DFT code, 4 runs (164 atoms): 526 to 915 s each on 16 vCPUs (AMD EPYC, Intel Xeon)."]}